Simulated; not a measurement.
{"formula": "TlHIBr", "space_group": "R3m", "property": "electric field gradients and quadrupole couplings", "method": {"name": "r²SCAN+rVV10", "program": "dft", "known_error": "In our tests on 74 crystals, 83 quadrupole couplings of various elements lay typically 10% from the measured ones, and within 25% four times in five, though small ones can be far off."}, "notes": ["The gradients are for atoms at rest. Vzz is the tensor's principal value of largest size. A coupling is the size of eQVzz/h, for the isotope's tabulated quadrupole moment Q (Stone, IAEA, INDC(NDS)-0833, 2021).", "Spin–orbit coupling is left out, which can move the gradients at and beside Tl and I. In our tests it moved some heavy elements' by next to nothing, and Bi's in Bi₂Se₃ by over half.", "We haven't compared a gradient at Tl with measurement, so the known error doesn't cover it.", "Our tests had no ²H.", "The remaining notes are on the crystal's structure and ground state.", "Without spin–orbit coupling, the gap in r²SCAN+rVV10 of a halide of Tl or Pb is typically about 10% too narrow.", "With spin–orbit coupling a gap in r²SCAN+rVV10 is usually too narrow, so it needn't be nearer the real one than the gap without."], "structure": {"cell": {"a": 5.062, "c": 21.591}, "sites": [["Tl", "3a", 0, 0, 0], ["H", "3a", 0, 0, 0.4883], ["I", "3a", 0, 0, 0.5868], ["Br", "3a", 0, 0, 0.4168]], "relaxed_in": "r²SCAN+rVV10", "starting_structure": "a calculated one from the Alexandria database"}, "values": {"sites": {"Tl": {"Vzz_1e21_V_per_m2": 2.78, "asymmetry": 0.0}, "H": {"Vzz_1e21_V_per_m2": 0.92, "asymmetry": 0.0, "isotope": "2H", "quadrupole_coupling_size_MHz": 0.064, "highest_NQR_line_MHz": 0.048}, "I": {"Vzz_1e21_V_per_m2": 19.4, "asymmetry": 0.0, "isotope": "127I", "quadrupole_coupling_size_MHz": 323, "highest_NQR_line_MHz": 97.0}, "Br": {"Vzz_1e21_V_per_m2": 45.2, "asymmetry": 0.0, "Vzz_axis": "along c (towards a neighbouring H)", "isotope": "79Br", "quadrupole_coupling_size_MHz": 338, "highest_NQR_line_MHz": 169}}}, "ground_state": {"method": "r²SCAN+rVV10", "program": "dft", "energy_above_hull_meV_per_atom": 96, "magnetic_order": "none"}, "notes_on_the_results": {"notes": ["By Löwdin's projections, Br's p orbital along the axis of Vzz holds 1.42 electrons, and the two across it 1.91 each on average. These counts move charge from anions to cations, so they compare only between sites with like neighbours, and to about 0.03 electron. In our tests such counts followed large changes of a gradient, but not always those of about 10%."]}, "run_times": {"this_property": ["r²SCAN+rVV10 single point with electric field gradients (4 atoms, 256 k-points): 11 s on 4 vCPUs (Intel Xeon).", "r²SCAN+rVV10 single point (4 atoms, 256 k-points): 12 s on 4 vCPUs (Intel Xeon).", "Together these used 92 vCPU-seconds."]}}